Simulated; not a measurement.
{"formula": "Fe2V3O8", "space_group": "Cmc2_1", "property": "effective masses", "method": {"name": "r²SCAN+U without spin–orbit coupling or phonons, as the bare bands' conductivity masses, averaged over each edge's carriers at 300 K", "program": "The DFT code and BoltzTraP2 26.3.1"}, "notes": ["A carrier's mass is the harmonic mean over directions.", "The distance to the next band is the least at one k-point, among the states within 0.1 eV of the edge.", "The moments are held in their order, which a real crystal may have lost at 300 K. Another order, even of nearly the same energy, can halve or double a heavy mass.", "Values are capped at 50 mₑ. A heavier mass is only rough, and the interpolation's noise can make it far too light.", "These masses can depend strongly on the U, and with the same U two codes differed by a quarter in one of our tests. Real carriers in such a crystal may hop as small polarons, which are left out.", "Coordinates of k are in the reciprocal axes of the conventional cell.", "The remaining notes are on the crystal's structure and ground state.", "In our tests on oxides, the gap in r²SCAN with a U missed measured ones by 0.5 eV on average, and was about as often too wide as too narrow.", "r²SCAN+U can choose the wrong magnetic order, or give one to a crystal that really has none.", "With a U, an order of the d orbitals can distort a crystal far more than it really does."], "caution": "Some of these results are doubtful; see the notes after them.", "structure": {"cell": {"a": 5.958, "b": 9.959, "c": 9.265}, "sites": [["Fe", "4a", 0, 0.1669, 0], ["Fe", "4a", 0, 0.172, 0.3951], ["V", "4a", 0, 0.3468, 0.7209], ["V", "8b", 0.2454, 0.4212, 0.2095], ["O", "4a", 0, 0.0125, 0.8426], ["O", "4a", 0, 0.1741, 0.6021], ["O", "4a", 0, 0.3302, 0.1176], ["O", "4a", 0, 0.494, 0.8291], ["O", "8b", 0.224, 0.2438, 0.8444], ["O", "8b", 0.2498, 0.0827, 0.1063]], "relaxed_in": "r²SCAN+U (U = 2.5 eV on Fe and 1 eV on V)", "starting_structure": "a calculated one from the Materials Project"}, "values": {"electron_mass_mₑ": 22, "electron_masses_by_direction_mₑ": {"along a": 11, "along b": 23, "along c": "over 50"}, "electron_density_of_states_mass_mₑ": 18, "effective_density_of_conduction_states_at_300_K_per_cm3": 1.9e+21, "conduction_bottom_at": "zone-boundary point k = (0, 1, 0.5)", "distance_to_the_next_conduction_band_of_its_spin_eV": 0.0, "hole_mass_mₑ": 8.3, "hole_masses_by_direction_mₑ": {"along b": 4.3, "along a": 7.7, "along c": "over 50"}, "hole_density_of_states_mass_mₑ": 7.6, "effective_density_of_valence_states_at_300_K_per_cm3": 5.3e+20, "valence_top_at": "zone-boundary point k = (0, 1, 0)", "distance_to_the_next_valence_band_of_its_spin_eV": 0.02}, "ground_state": {"method": "r²SCAN+U", "program": "dft", "energy_above_hull_meV_per_atom": 20, "magnetic_order": "antiferromagnetic"}, "notes_on_the_results": {"notes": ["Electrons, whose edge lies at the zone-boundary point k = (0, 1, 0.5): 11.4 mₑ along a, 23.0 along b and 120 along c, with a harmonic mean of 21.6. Their density-of-states mass, with all bands and valleys, is 18.1 mₑ. At the edge's own wavevector, the next band of its spin lies 0.13 eV higher. Among the states within 0.1 eV of the edge, that vertical distance falls to zero.", "The valence band comes within 0.02 eV of its top at the zone-boundary point k = (0, 1, 0.5) too.", "Holes, whose edge lies at the zone-boundary point k = (0, 1, 0): 4.34 mₑ along b, 7.67 along a and 1200 along c, with a harmonic mean of 8.29. Their band comes within 0.02 eV of that edge at the zone-boundary point k = (0, 1, 0.5), where the gap counts as direct. Their density-of-states mass, with all bands and valleys, is 7.63 mₑ. At the edge's own wavevector, the next band of its spin lies 0.13 eV lower. Among the states within 0.1 eV of the edge, that vertical distance falls to about 0.02 eV.", "The gap of these bands, 0.73 eV, is well under HSE06's, 1.72, but HSE06 can overstate the gaps of such compounds, so either may be the nearer.", "The remaining notes are on the crystal's structure and ground state.", "The crystal's relaxation began in space group P6_3mc with 26 atoms in the primitive cell, and didn't keep that symmetry."], "on_the_method": {"known_error": "We have no test on magnets or on bands as narrow as its electrons' and holes', whose masses depend strongly on the functional and the U, and whose real carriers often hop as small polarons."}}, "run_times": {"this_property": ["r²SCAN+U single point with band energies, 5 runs (26 atoms, 144 k-points, spin-polarised): from 52 s (bands at 53 k-points) to 3.1 min (bands at 320 k-points) on 16 vCPUs (AMD EPYC), summing to 10 min.", "BoltzTraP2, band interpolation and Boltzmann transport (26 atoms, 16 bands, 366 irreducible k-points): 8 s on 4 vCPUs (Intel Xeon).", "Together these used 2.7 vCPU-hours."]}}